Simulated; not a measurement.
{"title": "HCl breaking the Si–O back bond of (*O)₂SiF₂, on amorphous SiO₂ with 4.1 F per nm² (after 1 HF), at site 1", "sort": "cleavage of a back bond", "process": "chemical etching, by neutral molecules or atoms in a vacuum, with no ions, light or solvent", "equation": "(*O)₂SiF₂ + HCl(g) → (*O)SiClF₂ + *OH", "notation": "A star marks an atom that is bound to the rest of the solid, a dot a dangling bond, and (g) one molecule or atom in the gas.", "surface": "amorphous SiO₂ with 4.1 F per nm². The surface had already been through (*O)₃SiF + HF(g) → (*O)₂SiF₂ + *OH. Each earlier step gave the lowest such product that a search found, whatever its barrier. The values are those of this slab's site 1 alone, and a glass's other sites can differ widely, even with the same formula.", "molecules": ["HCl, hydrogen chloride"], "series": [{"series": "A molecule breaks one of a surface atom's bonds (the proton's relay: none; the surface: amorphous SiO₂ with 4.1 F per nm²; the site: 1; the bond: to *O (a back bond); the atom's end groups: F₂; the atom's bonds to the solid: 2; the earlier steps: 1 × HF)", "what_changes": "the etchant", "here": "HCl"}, {"series": "A molecule breaks one of a surface atom's bonds (the etchant: HCl; the proton's relay: none; the atom's end groups: F₂; the atom's bonds to the solid: 2; the earlier steps: 1 × HF; the kind of bond: one to the solid)", "what_changes": "the surface and its site, and where an atom has unlike bonds the one that breaks", "here": "amorphous SiO₂ with 4.1 F per nm²; site 1; (*O)₂SiF₂; bond to *O (a back bond)"}, {"series": "A molecule breaks one of a surface atom's bonds (the etchant: HCl; the proton's relay: none; the surface: amorphous SiO₂ with 4.1 F per nm²; the site: 1; the atom's end groups at first: F; the kind of bond: one to the solid; the earlier steps' gas: HF)", "what_changes": "the number of earlier steps on that atom", "here": "1, (*O)₂SiF₂, bond to *O (a back bond)"}], "method": {"slab": "The slab was cut from a glass that the learned potential PET-MAD-S 1.6 quenched from the melt, and that r²SCAN+rVV10 relaxed to zero stress. Its lower part is held, and the cut bonds there are capped with H or OH. That potential chose which silanols to condense, and annealed the top, and r²SCAN+rVV10 then chose among several forms. F took the place of every silanol's OH, and one Si bears two. For this record DFT relaxed all but the 34 held atoms of the slab's 97 (Si₂₉H₇O₅₄F₇), in a periodic cell of 12.05 by 12.04 Å at 91° (1.45 nm²) that is 25 Å high. The cell's sides and the held atoms' places were set beforehand, with our DFT code, another plane-wave PAW code.", "dft": "Plane-wave PAW DFT in VASP 6.6.1, with a cutoff of 500 eV, the Γ point alone, Gaussian smearing of 0.01 eV and a dipole correction. Each gas is one molecule in a box, at the same cutoff. The PAW datasets are VASP's Cl_h, F_GW_new, H_GW, O_GW_new and Si, whose projectors are applied in real space on slabs. Structures were converged on r²SCAN+rVV10's own forces, to 0.03 eV/Å unless a doubt says otherwise, by our optimiser, in which a learned potential only chooses the next point. Each energy is then a single point from a fresh start, with its total moment held at a whole number. Where a closed shell on a slab had orbitals that polarise easily, or a narrow gap, a start with opposed moments was tried too, and a triplet if that won, if the gap was narrow or, in r²SCAN+rVV10, if one atom had filled and empty levels close together. A molecule with a small gap was tried at other total moments. Other methods began from r²SCAN+rVV10's moments, and on a slab kept an open shell's total. The lowest state is given, and that search can miss a lower one. The values in HSE06-D3(BJ), rev-vdW-DF2 and RPBE are such single points on r²SCAN+rVV10's structures, and not those methods' own minima or saddles. RPBE has no dispersion term, so can put a state that dispersion binds, as it does a large adsorbed molecule, far too high. Short launches in RPBE start each run, seed its spins, and print the charges of r²SCAN+rVV10's orbitals, which they then hold still. Their energies and forces, of which VASP can warn, aren't used. HSE06's exact exchange is on VASP's coarser grid (PRECFOCK = Fast), which by an estimate puts about 1% of such cases off by 0.02 to 0.05 eV, or over 10% of a small value.", "search": "Paths were searched with the potential PET-MAD (PET-MAD-S 1.6, learned from r²SCAN without spin), with D3(BJ) added. From 2 choices of reacting atoms it relaxed 112 poses with the bonds half made, tried to climb from 16 of them to saddles, and drove the bonds from 10 other starts, and found 10 paths, repeats included. 3 of the lowest paths were then tried in DFT. The record gives one that runs downhill from the gas if there is one, and otherwise the lowest, preferring those without side reactions. Each saddle has a negative curvature in DFT, and was followed down on both sides. A lower path, or another reaction altogether, may exist. Any barrier between the gas and the path's start wasn't searched for in DFT. Beside those counts, a second search from 40 new starts, with another learned potential, offered DFT one further path. The lowest product was also sought by a second search, from new starts.", "clusters": "A value “on a cluster” is the slab's in HSE06-D3(BJ), plus the named method's less HSE06-D3(BJ)'s on H5ClF2O2Si2, which is cut from each structure around the reacting atoms, with H on its 4 cut bonds. A gas is its own cluster. Those runs are PySCF's, all-electron and scalar-relativistic (X2C), with density fitting and no counterpoise correction. The functionals are in x2c-TZVPPall with added diffuse functions, and the VV10 and rVV10 terms are evaluated on densities that were converged without them. CCSD(T) is on restricted Hartree–Fock orbitals in x2c-TZVPPall, with a frozen core, and without the empty natural orbitals that MP2 and HSE06 hardly fill. MP2 adds those orbitals and the step to x2c-QZVPPall with diffuse functions, without extrapolating. Whatever the cluster leaves out, such as most of a molecule's binding by dispersion, stays the hybrid's. As a test of the cut, the change from r²SCAN+rVV10 to HSE06-D3(BJ) in the barrier differs by 0.03 eV between cluster and slab, or 3% of that value. In six steps of deposition, ωB97M-V's values on a cluster lay a mean 0.07 eV (6%) from its values on the whole slab in our DFT code, mostly binding more, and 0.19 eV (25%) for one adsorption.", "zero_point_terms": "They are harmonic, from the vibrations of 8 atoms at and around the reacting bonds, with all the others held. DFT's are from central differences of 0.03 Å, which soften the turning of an X–H, so that a free H₂'s or HF's reads up to about 200i cm⁻¹. "}, "known_errors": ["Where 17 saddles from the same search were set against experiments, mostly for small molecules on silicon and metals, r²SCAN+rVV10's energy from the gas was off by 0.38 eV on average (70% of their mean size), and too low in 16. Against seven measured activation energies of eliminations from silanes, halodisilanes and germanes in the gas, r²SCAN+rVV10 with zero-point terms was off by 0.18 eV on average (8%), and missed our mark on the changes between like reactions (0.28 eV off, or about 100% of their mean size). On those molecules ωB97M-V (7%) and CCSD(T) (5%) met our marks. The highest step of one atom's removal didn't predict the measured activation energies of eight whole etches of Si and SiO₂, and missed our mark. Three of those, all by halogens or their atoms, had a stage for which no path to a stable product was found, and the other five were off by 0.8 eV on average (about 80%). These checks, and any counts of repeated searches, are from calculations in our DFT code, another code. The quickest 26 of 28 steps that were searched afresh in both codes had the same sort of outcome, though in one a search found only a part of the path. Their r²SCAN+rVV10 barriers and other energies differed by a mean 0.018 eV (under 2%), and by at most 0.05 eV but for two reaction energies (0.13 and 0.28 eV), whose searches probably found different products. The other 2 weren't compared.", "In a random 44 steps with a whole barrier, a harder search from another seed moved that by a mean 0.04 eV (3%), and lowered no highest saddle by over 0.05 eV, but in two it found only a barrier 0.3 or 0.5 eV (5 or 48%) higher. Of eight with a partial or stray path, it lowered one by 1.05 eV (75% of those barriers' mean). Of 11 with no barrier, it gave a saddle in one. ", "Energies are electronic ones, extrapolated to no smearing, with no zero-point, thermal or entropy terms and no spin–orbit coupling. They hold for this slab and coverage, and the slab's size wasn't varied for this case.", "A surface that earlier steps prepared may not be in its lowest form. "], "reacting_bonds": {"mechanism_searched": "The reacting Si atom gains Cl, and the O atom from which it parts gains H.", "site_and_mechanism": "directly", "bonds_to_form": ["Si74–Cl98", "O63–H99"], "bonds_to_break": ["Cl98–H99", "Si74–O63"]}, "outcome": "One saddle was found on the path.", "values": [{"quantity": "barrier", "definition": "The energy of the saddle less that of the adsorbed complex. The path itself starts 0.08 eV above the latter, and no barrier between those two was calculated.", "eV": {"r²SCAN+rVV10": 1.3, "CCSD(T) on a cluster": 1.59, "HSE06-D3(BJ)": 1.36, "rev-vdW-DF2": 1.24, "RPBE": 1.59, "ωB97M-V on a cluster": 1.45}, "agreement": "The slab's 3 methods with dispersion span 0.12 eV, or 9% of r²SCAN+rVV10's value.", "zero_point_term_to_add_eV": {"r²SCAN+rVV10": 0.02}}, {"quantity": "saddle's energy from the gas", "definition": "The energy of the saddle less that of the reactants apart. It's negative where the saddle lies below the gas's level.", "eV": {"r²SCAN+rVV10": 1.04, "CCSD(T) on a cluster": 1.33, "HSE06-D3(BJ)": 1.1, "rev-vdW-DF2": 1.01, "RPBE": 1.63, "ωB97M-V on a cluster": 1.19}, "agreement": "The slab's 3 methods with dispersion agree on the sign, and span 0.09 eV, or 9% of r²SCAN+rVV10's value. RPBE, without dispersion, has the same sign as r²SCAN+rVV10.", "zero_point_term_to_add_eV": {"r²SCAN+rVV10": 0.05}}, {"quantity": "reverse barrier", "definition": "The energy of the saddle less that of the path's end.", "eV": {"r²SCAN+rVV10": 0.9, "CCSD(T) on a cluster": 1.08, "HSE06-D3(BJ)": 0.96, "rev-vdW-DF2": 0.88, "RPBE": 1.26, "ωB97M-V on a cluster": 1.01}, "agreement": "The slab's 3 methods with dispersion span 0.08 eV, or 9% of r²SCAN+rVV10's value.", "zero_point_term_to_add_eV": {"r²SCAN+rVV10": -0.06}}, {"quantity": "largest rise", "definition": "Each method's own largest rise from one state to a later one, between the reactants and the products, among the states that it calculated. In r²SCAN+rVV10 it's from the adsorbed complex to the saddle.", "eV": {"r²SCAN+rVV10": 1.3, "CCSD(T) on a cluster": 1.59, "HSE06-D3(BJ)": 1.36, "rev-vdW-DF2": 1.24, "RPBE": 1.63, "ωB97M-V on a cluster": 1.45}, "agreement": "The slab's 3 methods with dispersion span 0.12 eV, or 9% of r²SCAN+rVV10's value.", "zero_point_term_to_add_eV": {"r²SCAN+rVV10": 0.02}}, {"quantity": "adsorption energy", "definition": "The energy of the adsorbed complex less that of the reactants apart. It's negative where the gas binds, before it reacts. Only places near the reacting sites were searched.", "eV": {"r²SCAN+rVV10": -0.26, "CCSD(T) on a cluster": -0.25, "HSE06-D3(BJ)": -0.26, "rev-vdW-DF2": -0.23, "RPBE": 0.04, "ωB97M-V on a cluster": -0.26}, "agreement": "The slab's 3 methods with dispersion agree on the sign, and span 0.03 eV, or 12% of r²SCAN+rVV10's value. RPBE, without dispersion, has the opposite sign to r²SCAN+rVV10.", "zero_point_term_to_add_eV": {"r²SCAN+rVV10": 0.03}}, {"quantity": "reaction energy", "definition": "The energy of the path's end less that of the reactants apart. It's negative where the step releases energy. The product is the minimum in which this path ends, and may not be the lowest.", "eV": {"r²SCAN+rVV10": 0.14, "CCSD(T) on a cluster": 0.26, "HSE06-D3(BJ)": 0.15, "rev-vdW-DF2": 0.13, "RPBE": 0.37, "ωB97M-V on a cluster": 0.18}, "agreement": "The slab's 3 methods with dispersion agree on the sign, and span 0.02 eV, or 14% of r²SCAN+rVV10's value. RPBE, without dispersion, has the same sign as r²SCAN+rVV10.", "zero_point_term_to_add_eV": {"r²SCAN+rVV10": 0.11}}, {"quantity": "reaction energy to the lowest product found", "definition": "The same equation's energy, to the lowest product of a separate search over sites and conformers, which a learned potential proposed and DFT relaxed. No path to that product was calculated. This case's series take this value. Its route or site: directly. In it Si74 is bonded to F96, F94, O63 and Cl98; O77 is bonded to H99 and Si69; Cl98 is bonded to Si74; H99 is bonded to O77.", "eV": {"r²SCAN+rVV10": -0.17, "HSE06-D3(BJ)": -0.15, "rev-vdW-DF2": -0.14, "RPBE": 0.35}, "agreement": "The slab's 3 methods with dispersion agree on the sign, and span 0.03 eV, or 18% of r²SCAN+rVV10's value. RPBE, without dispersion, has the opposite sign to r²SCAN+rVV10."}], "rate_constants": {"about": "log₁₀ of rates in s⁻¹ over one saddle at one site, by harmonic transition-state theory. Each takes its method's energies, and r²SCAN+rVV10's quantum vibrations of the atoms that the zero-point terms cover, with those under 50 cm⁻¹ raised to that. The spread is that of the methods with dispersion. It isn't the whole error, since tunnelling, other paths, anharmonic motion and the other atoms' entropy are left out. None is given where a barrier is too low for the theory, or from a molecule that the method binds by under 3kT. They haven't been checked against measurements, and aren't rates of growth or etching.", "tables": [{"of": "From the gas over the saddle. It's for a free site and an ideal gas at 1 Torr, and holds while adsorbed molecules mostly desorb again. None is given where they would mostly fill the site.", "rates": [{"celsius": 25, "log10_per_second": {"r²SCAN+rVV10": -16.1, "CCSD(T) on a cluster": -21.0, "HSE06-D3(BJ)": -17.1, "rev-vdW-DF2": -15.6, "RPBE": -26.0, "ωB97M-V on a cluster": -18.6}, "spread_in_decades": 5.4}, {"celsius": 250, "log10_per_second": {"r²SCAN+rVV10": -8.3, "CCSD(T) on a cluster": -11.1, "HSE06-D3(BJ)": -8.9, "rev-vdW-DF2": -8.0, "RPBE": -14.0, "ωB97M-V on a cluster": -9.7}, "spread_in_decades": 3.1}, {"celsius": 600, "log10_per_second": {"r²SCAN+rVV10": -4.1, "CCSD(T) on a cluster": -5.7, "HSE06-D3(BJ)": -4.4, "rev-vdW-DF2": -3.9, "RPBE": -7.5, "ωB97M-V on a cluster": -4.9}, "spread_in_decades": 1.8}]}, {"of": "From the adsorbed complex over the saddle. The molecule can desorb instead, so this doesn't rank gases by how readily they react.", "rates": [{"celsius": 25, "log10_per_second": {"r²SCAN+rVV10": -10.9, "CCSD(T) on a cluster": -15.8, "HSE06-D3(BJ)": -12.0, "rev-vdW-DF2": -9.9, "RPBE": null, "ωB97M-V on a cluster": -13.5}, "spread_in_decades": 5.9}, {"celsius": 250, "log10_per_second": {"r²SCAN+rVV10": -1.6, "CCSD(T) on a cluster": -4.4, "HSE06-D3(BJ)": -2.3, "rev-vdW-DF2": -1.1, "RPBE": null, "ωB97M-V on a cluster": -3.1}, "spread_in_decades": 3.3}, {"celsius": 600, "log10_per_second": {"r²SCAN+rVV10": null, "CCSD(T) on a cluster": null, "HSE06-D3(BJ)": 2.9, "rev-vdW-DF2": null, "RPBE": null, "ωB97M-V on a cluster": 2.4}}]}, {"of": "Backwards from the path's end over the saddle.", "rates": [{"celsius": 25, "log10_per_second": {"r²SCAN+rVV10": -2.5, "CCSD(T) on a cluster": -5.5, "HSE06-D3(BJ)": -3.4, "rev-vdW-DF2": -2.2, "RPBE": -8.5, "ωB97M-V on a cluster": -4.3}, "spread_in_decades": 3.3}, {"celsius": 250, "log10_per_second": {"r²SCAN+rVV10": 3.5, "CCSD(T) on a cluster": 1.8, "HSE06-D3(BJ)": 3.0, "rev-vdW-DF2": 3.6, "RPBE": 0.0, "ωB97M-V on a cluster": 2.5}, "spread_in_decades": 1.8}, {"celsius": 600, "log10_per_second": {"r²SCAN+rVV10": 6.6, "CCSD(T) on a cluster": 5.6, "HSE06-D3(BJ)": 6.3, "rev-vdW-DF2": 6.7, "RPBE": 4.6, "ωB97M-V on a cluster": 6.0}, "spread_in_decades": 1.1}]}]}, "notes": ["Where two minima follow each other on the path, the saddle between them wasn't located. They can differ in conformation or in bonding.", "Si74–O63 parted between intermediate 1 and the path's end, along a rough scan that rose by 0.02 eV at most and stayed below the highest saddle."], "states": {"about": "All of these are r²SCAN+rVV10's, unless a key names another method. An atom's number is its place in the cell, and a bonded neighbour is any atom within about 1.3 times the sum of the covalent radii, which at a saddle can be a mere contact. Energies count from the surface before the step, with any arriving gas far away. An imaginary wavenumber is from DFT's curvature along a direction that the optimiser's model gave, so its size is roughly a lower limit. Stiff vibrations are the harmonic ones above 1300 cm⁻¹, of the atoms around the reacting bonds alone. A slab's gap and edges are those of the whole thin slab at its k-points, surface states and underside included, so they aren't the material's own. Where a molecule has no bound empty level, its LUMO is a state of its box. The dipole is the whole cell's, and is positive where its positive end is on top. Bader's charges are from VASP's smooth valence density, in basins that critic2 found, and in tests lay up to 0.23 e from those of our DFT code (about 6% of Si's, and 10% of H's). ", "in_order": [{"state": "the surface before the step", "is": "a minimum", "lengths_Å": {"Si74–O63": 1.6}, "bonded_neighbours_Å": {"O63": "Si74 1.60, Si48 1.61", "Si74": "F96 1.56, F94 1.57, O77 1.60, O63 1.60"}, "bader_charges_e": {"O63": -1.62, "Si74": 3.28}, "gap_eV": {"r²SCAN+rVV10": 6.51, "HSE06-D3(BJ)": 7.67}, "band_edges_from_the_vacuum_eV": {"r²SCAN+rVV10": {"highest_filled": -8.84, "lowest_empty": -2.33}, "HSE06-D3(BJ)": {"highest_filled": -9.83, "lowest_empty": -2.16}}, "dipole_e_Å": -0.88, "angles_deg": {"Si74–O63–Si48": 137}}, {"state": "the arriving gas", "is": "a molecule of HCl", "lengths_Å": {"Cl98–H99": 1.28}, "stiff_vibrations_per_cm": [2979], "bonded_neighbours_Å": {"Cl98": "H99 1.28", "H99": "Cl98 1.28"}, "bader_charges_e": {"Cl98": -0.3, "H99": 0.3}, "homo_lumo_gap_eV": {"r²SCAN+rVV10": 7.79, "HSE06-D3(BJ)": 8.3}}, {"state": "the adsorbed complex", "is": "a minimum off the path, the lowest that was found with the gas whole, which may lie at another site", "energy_eV": -0.26, "lengths_Å": {"Cl98–H99": 1.28, "H99–F91": 2.03, "Cl98–Si74": 3.79}, "stiff_vibrations_per_cm": [2912], "bonded_neighbours_Å": {"Si74": "F96 1.56, F94 1.57, O77 1.60, O63 1.61", "F91": "Si71 1.59", "Cl98": "H99 1.28", "H99": "Cl98 1.28"}, "bader_charges_e": {"Si74": 3.28, "F91": -0.85, "Cl98": -0.33, "H99": 0.34, "sum over the atoms from the gas": 0.01}, "gap_eV": {"r²SCAN+rVV10": 6.06, "HSE06-D3(BJ)": 6.95}, "dipole_e_Å": -0.95}, {"state": "the path's start", "is": "a minimum", "energy_eV": -0.18, "lengths_Å": {"Si74–Cl98": 3.35, "O63–H99": 3.7, "Cl98–H99": 1.29, "Si74–O63": 1.61}}, {"state": "the saddle", "is": "a saddle", "energy_eV": 1.04, "lengths_Å": {"Si74–Cl98": 2.43, "O63–H99": 1.08, "Cl98–H99": 1.73, "Si74–O63": 1.77}, "angles_deg": {"H99–Cl98–Si74": 59, "O63–Si74–Cl98": 74, "Cl98–H99–O63": 133, "Si74–O63–H99": 94}, "imaginary_wavenumber_per_cm": 207, "stiff_vibrations_per_cm": [2106], "bonded_neighbours_Å": {"O63": "H99 1.08, Si48 1.69, Si74 1.77", "Si74": "F96 1.57, F94 1.58, O77 1.65, O63 1.77, Cl98 2.43", "Cl98": "Si74 2.43", "H99": "O63 1.08"}, "bader_charges_e": {"O63": -1.56, "Si74": 3.24, "Cl98": -0.66, "H99": 0.64, "sum over the atoms from the gas": -0.02}, "gap_eV": {"r²SCAN+rVV10": 5.62, "HSE06-D3(BJ)": 6.49}, "dipole_e_Å": -1.12}, {"state": "intermediate 1", "is": "a minimum", "energy_eV": 0.98, "lengths_Å": {"Si74–Cl98": 2.19, "O63–H99": 0.99, "Cl98–H99": 2.22, "Si74–O63": 1.88}}, {"state": "the path's end", "is": "a minimum", "energy_eV": 0.14, "lengths_Å": {"Si74–Cl98": 2.01, "O63–H99": 0.96, "Cl98–H99": 3.5, "Si74–O63": 3.04}, "stiff_vibrations_per_cm": [3801], "bonded_neighbours_Å": {"O63": "H99 0.96, Si48 1.61", "Si74": "F96 1.57, F94 1.57, O77 1.61, Cl98 2.01", "Cl98": "Si74 2.01", "H99": "O63 0.96"}, "bader_charges_e": {"O63": -1.49, "Si74": 3.2, "Cl98": -0.74, "H99": 0.69, "sum over the atoms from the gas": -0.04}, "gap_eV": {"r²SCAN+rVV10": 6.45, "HSE06-D3(BJ)": 7.57}, "dipole_e_Å": -0.93}]}, "structures": {"about": "Positions in Å of the reacting groups and the atoms that hold them, with the vacuum along +z. The minima and saddles are r²SCAN+rVV10's. The slab is periodic in its plane, so two bonded atoms may be printed a cell apart.", "the path's start": "Si48 7.53 2.52 11.97; O63 6.71 3.09 13.24; Si74 5.88 2.48 14.48; O77 6.32 0.95 14.76; F94 4.35 2.47 14.14; F96 6.15 3.30 15.78; Cl98 4.70 5.62 14.40; H99 4.34 5.93 13.21", "the saddle": "Si48 7.55 2.48 11.94; O63 6.69 3.13 13.23; Si74 5.61 2.61 14.53; O77 6.26 1.10 14.60; F94 4.14 2.23 14.08; F96 5.89 3.08 16.00; Cl98 4.99 4.91 14.05; H99 6.27 4.13 13.18", "the path's end": "Si48 7.53 2.56 11.94; O63 6.68 3.27 13.12; Si74 5.55 2.09 15.69; O77 6.26 0.95 14.80; F94 5.14 1.45 17.07; F96 6.56 3.24 15.99; Cl98 3.89 2.81 14.82; H99 6.58 4.22 13.07"}, "notes_on_the_results": {"doubts": ["This is one patch of 1.5 nm² of one glass, whose sites differ from each other and from other patches'. It has strained small rings, and hollows about 5 Å deep. Its highest filled level lies at its back."]}, "run_times": ["search for the lowest product with the learned potential PET-MAD and D3(BJ), 2 runs (97 to 99 atoms): 453 to 467 s each on 16 vCPUs (AMD EPYC, Intel Xeon).", "relaxations with the learned potential PET-MAD and D3(BJ) (97 atoms): 380 s on 8 vCPUs (AMD EPYC).", "search for the step's paths with the learned potential PET-MAD and D3(BJ) (99 atoms): 1,706 s on 16 vCPUs (Intel Xeon).", "starts for a second search with the learned potential PET-MAD and D3(BJ) (99 atoms): 466 s on 8 vCPUs (AMD EPYC).", "searches for saddles and their ends with a learned potential, and not DFT (99 atoms): 72 s on one shared H100.", "single points on a second search's paths with the learned potential PET-MAD and D3(BJ) (99 atoms): 88 s on 4 vCPUs (AMD EPYC).", "first guesses at the step's saddles with the learned potential PET-MAD and D3(BJ) (99 atoms): 437 s on 16 vCPUs (AMD EPYC).", "relaxations with a learned potential, and not DFT (99 atoms): 67 s on one shared H100.", "checks of the proposed structures with the learned potential PET-MAD and D3(BJ) (99 atoms): 24 s on 8 vCPUs (Intel Xeon).", "single points of a molecule or a capped cluster in HSE06-D3(BJ), ωB97M-V, r²SCAN+rVV10, in a triple-zeta basis, in PySCF, 5 runs (2 to 12 atoms): 6 to 95 s each on 8 vCPUs (AMD EPYC).", "CCSD(T) of a molecule or a capped cluster in a triple-zeta basis, with MP2 in a quadruple-zeta one, in PySCF, 2 runs (2 to 10 atoms): 8 to 121 s each on 8 vCPUs (AMD EPYC).", "CCSD(T) of a molecule or a capped cluster in a triple-zeta basis, with MP2 in a quadruple-zeta one, in PySCF, 3 runs (12 atoms): 161 to 263 s each on 16 vCPUs (AMD EPYC, Intel Xeon)."]}